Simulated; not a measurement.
{"property": "energy of a planar fault", "host": "Sc", "host_structure": "hcp", "fault": "I3 (T2) stacking fault on (0 0 0 1)", "series": ["The I3 (T2) stacking fault on (0 0 0 1) in hcp crystals", "Planar faults in hcp Sc"], "definition": "The energy is the excess over the perfect crystal, for each unit of the fault's area.", "method": "r²SCAN, with plane waves and PAW, in a periodic cell of 10 atoms with no vacuum, and one fault in its 26 Å. The stacking defines the structure, so none was searched for. The atoms and the cell relaxed along the normal, keeping the threefold symmetry. The plane waves faded out smoothly about a cutoff of 330 eV, with Gaussian smearing of 0.2 eV, and energies are taken to zero width. It was relaxed on 18×18×3 k-points, and its energy is on 33×33×5. r²SCAN gives the perfect crystal a moment of up to 0.64 μB an atom, though it isn't a magnet, so every run was without spin. PBEsol, RPBE and LDA repeated it as single points on r²SCAN's structures, at 300, 300 and 300 eV. The structures were scaled by 0.983 for PBEsol, 1.009 for RPBE and 0.967 for LDA, which brings the pure host to that functional's own volume. There is no spin–orbit coupling, and no vibration or temperature. Neighbours are listed out to 3.95 Å, or to 1.22 times the nearest one's distance if that is more.", "known_errors": "Against measured intrinsic faults in eight fcc metals, three of them from compilations, the median error was 7% (11 mJ/m²) in r²SCAN, 9% in PBEsol and 21% in RPBE. Other stackings weren't checked, nor any hcp metal but Co. Cells half as long again moved 14 faults' energies by 1.2 mJ/m² (0.5%) on average, and at most by 9 (2.5%). A metal's expansion is an estimate, corrected by the finer mesh's stress and a guessed stiffness, and can differ by 0.05 Å from its relaxed structure's.", "fault_energy_mJ_per_m2": {"r2SCAN": 183, "PBEsol": 158, "RPBE": 158, "LDA": 135}, "agreement": "The methods agree on the sign. They span 48, or 30% of their mean size.", "at_the_fault_r2SCAN": {"energy_for_each_cell_of_the_plane_meV": 109.5, "area_of_that_cell_ang2": 9.6, "on_the_coarser_mesh_mJ_per_m2": 183, "expansion_along_the_normal_ang": 0.1, "before_relaxing_mJ_per_m2": 188, "layers_by_cubic_or_hexagonal_stacking": "hhhhchchhh", "nearest_inequivalent_atoms": [{"element": "Sc", "height_ang": -5.26, "stacking": "hexagonal", "neighbours_ang": "3 Sc at 3.224, 3 Sc at 3.265, 6 Sc at 3.329"}, {"element": "Sc", "height_ang": -2.62, "stacking": "cubic", "neighbours_ang": "3 Sc at 3.253, 3 Sc at 3.265, 6 Sc at 3.329"}, {"element": "Sc", "height_ang": 0.0, "stacking": "hexagonal", "neighbours_ang": "6 Sc at 3.253, 6 Sc at 3.329"}]}, "perfect_crystal_r2SCAN": {"space_group": "P6_3/mmc (194)", "unstrained_cell_to_which_the_indices_refer": {"a_ang": 3.329, "b_ang": 3.329, "c_ang": 5.202, "alpha": 90.0, "beta": 90.0, "gamma": 120.0}, "bulk_modulus_at_fixed_shape_and_sites_GPa": 55, "atoms": [{"element": "Sc", "neighbours_ang": "6 Sc at 3.234, 6 Sc at 3.329"}]}, "structure_r2SCAN": {"space_group": "P-6m2 (187)", "cell_ang": [[3.329, 0.0, 0.0], [1.664, 2.883, 0.0], [0.0, 0.0, 26.112]], "atoms_ang": ["Sc 0.000 0.000 -0.045", "Sc 3.329 1.922 2.556", "Sc 0.000 0.000 5.158", "Sc 3.329 1.922 7.747", "Sc 0.000 0.000 10.387", "Sc 1.664 0.961 13.011", "Sc 0.000 0.000 15.635", "Sc 3.329 1.922 18.275", "Sc 0.000 0.000 20.864", "Sc 3.329 1.922 23.465"]}, "run_times": ["r²SCAN relaxation of the perfect crystal, in the DFT code (2 atoms): 36 s on 8 vCPUs (AMD EPYC).", "r²SCAN relaxation of a fault, with single points of it and of the perfect crystal, in the DFT code (10 atoms): 53 s on 16 vCPUs (AMD EPYC).", "PBEsol search for the perfect crystal's volume, in the DFT code (2 atoms): 21 s on 8 vCPUs (Intel Xeon).", "PBEsol single points on r²SCAN's structures, in the DFT code (10 atoms): 35 s on 16 vCPUs (Intel Xeon).", "RPBE search for the perfect crystal's volume, in the DFT code (2 atoms): 21 s on 8 vCPUs (Intel Xeon).", "RPBE single points on r²SCAN's structures, in the DFT code (10 atoms): 34 s on 16 vCPUs (Intel Xeon).", "LDA search for the perfect crystal's volume, in the DFT code (2 atoms): 22 s on 8 vCPUs (Intel Xeon).", "LDA single points on r²SCAN's structures, in the DFT code (10 atoms): 64 s on 16 vCPUs (Intel Xeon)."]}